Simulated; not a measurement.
{"formula": "CeRu4P12", "space_group": "Im-3", "property": "relaxed structure and ground state", "method": {"name": "RPBE", "program": "dft", "in_general": "The crystal is relaxed with density functional theory in a plane-wave PAW code, using RPBE, a GGA functional, with spin. DFT starts from a learned potential's guess (PET-MAD or PET-OMat) where that lies near the starting structure, and from the starting structure too where the guess goes far. A few collinear magnetic orders are tried wherever a moment survives, and the relaxation keeps the starting symmetry unless such an order lowers it. All this is at 0 K, for perfectly ordered crystals, without zero-point energy, spin–orbit coupling, a Hubbard U or long-range dispersion forces."}, "notes": ["Ce's 4f electrons are in the valence. Functionals often place such levels poorly, and we haven't tested RPBE on them."], "values": {"volume_Å3_per_atom": 15.78, "density_g_per_cm3": 5.67, "formation_energy_eV_per_atom": -0.651, "band_gap_eV": 0.16, "least_direct_gap_eV": 0.16, "magnetic_order": "none"}, "structure": {"cell": {"a": 8.126}, "sites": [["Ce", "2a", 0, 0, 0], ["Ru", "8c", 0.25, 0.25, 0.25], ["P", "24g", 0, 0.1438, 0.3559]], "relaxed_in": "RPBE", "starting_structure": "a calculated one from the Materials Project", "before_relaxation": {"space_group": "Im-3", "cell": {"a": 8.055}, "sites": [["Ce", "2a", 0, 0, 0], ["Ru", "8c", 0.25, 0.25, 0.25], ["P", "24g", 0, 0.1433, 0.3565]]}}, "notes_on_the_results": {"notes": ["Relaxed CeRu₄P₁₂: space group Im-3, 17 atoms in the primitive cell, 15.78 Å³ per atom, 5.67 g/cm³", "Neighbours: Ce has 12 P at 3.12 Å and 8 Ru at 3.52 Å. Ru has 6 P at 2.37 Å and 2 Ce at 3.52 Å [RuP₆ octahedron, angles 82 to 98°]. P has 2 P at 2.34 Å, 2 Ru at 2.37 Å and 1 Ce at 3.12 Å.", "Formation energy: −0.651 eV per atom, from fcc Ce (space group Fm-3m), hcp Ru (space group P6_3/mmc) and black P (space group Cmce; measured enthalpies usually start from red P or else from white P, which lies higher).", "Magnetism: no moments. No lower state came from starting with parallel or opposed spins.", "Band gap (RPBE): 0.16 eV, direct, at Γ."]}, "run_times": {"this_calculation": ["RPBE single point, 7 runs: from 2 s (17 atoms, 54 k-points, light settings) to 34 s (17 atoms, 4×4×4 k-mesh, spin-polarised, light settings) on 4 vCPUs (AMD EPYC), summing to 95 s.", "RPBE single point, 3 runs (spin-polarised, light settings): from 17 s (34 atoms, 32 k-points) to 52 s (34 atoms, 3×3×3 k-mesh) on 16 vCPUs (AMD EPYC), summing to 90 s.", "RPBE relaxation (17 atoms, 5×5×5 k-mesh, 5 steps): 20 s on 4 vCPUs (AMD EPYC).", "RPBE single point with band energies, 2 runs (17 atoms, 5×5×5 k-mesh): 7 s (bands at 16 k-points) and 12 s (bands at 35 k-points) on 4 vCPUs (Intel Xeon).", "Together these used 33 vCPU-minutes."]}}